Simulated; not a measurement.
{"film": "amorphous Ga–Zn oxide (Ga:Zn = 1:2)", "defect": "one added H", "method": "Plane-wave PAW DFT in VASP 6.6.1, with the potentials In_d, Ga_d_GW, Zn, O and H, at 450 eV, in a periodic amorphous cell of about 72 metal atoms, made self-consistent at the one k-point (¼, ¼, ¼). Each run begins with a rough one in PBEsol, which in a charged cell gives a BRMIX warning, as it starts from neutral atoms. Every run is a single point at a structure that r²SCAN relaxed in our DFT code, in a cell that a learned potential had quenched. A defect's structure is a minimum from a search about one site. It needn't be the lowest there, nor its charge the stable one. The cell has one defect for about 100 O, and a uniform background cancels any charge. Its O are matched to the perfect film's by the least movement, which also names any vacant site, and a distance from the defect is from the nearest of that site and its H. r²SCAN and LAK are meta-GGAs, and HSE06 is a screened hybrid. A quadrupole coupling, as NMR sees it, is C_Q = eQV_zz/h, where V_zz is the largest principal value in size of the electric field gradient at the nucleus, with the atoms at rest and no spin. η is that tensor's asymmetry, from 0 to 1, and near 1 the sign of C_Q means little. Q is 2.85783 for ²H, −25.58 for ¹⁷O, 772 for ¹¹⁵In, 107 for ⁷¹Ga and 122 for ⁶⁷Zn, in mb (Pyykkö, Mol. Phys. 116, 1328, 2018), the last good to 8%. The cores are frozen, so their polarisation is left out. The atoms described are any H, any hydroxyl's O, the nearest metal to any H on metal and, where electrons are trapped, the nearby metal or pair of metals whose spheres gain most s electrons in r²SCAN. Beside an H, those must also match the metals that hold the electrons in our DFT code. If that leaves no O or no metal, the most changed one is added, which is that within 4 Å whose 1s level the defect moves most, up or down. In, Ga and Zn count as bonded to O within 2.65, 2.35 and 2.5 Å, and to H within 2.45, 2.2 and 2.25, and H to O within 1.3.", "film's_making": "The film is modelled by 7 cubic, periodic and stoichiometric cells of 156 atoms, with no surface and no hydrogen of their own. A learned potential cooled each from a melt, at 30 K/ps from 1,900 to 700 K, at no pressure. Most compositions were cooled more slowly, but those like this one then tend to crystallise. 1 more of this film's cells was dropped for beginning to crystallise. r²SCAN relaxed the cells to zero pressure, though a cube keeps a shear stress of about 1 GPa, and aged them: it put a vacancy (neutral, and +2) or a proton at each O, or a hydride beside each metal atom, relaxed, undid that and relaxed again, and kept any form that was over 0.04 eV lower with no O–O or metal–metal bond. A wider search can still find lower ones. A sputtered or ALD film isn't made so, and its structure may differ.", "known_errors": "Against PySCF's r²SCAN with all electrons in 11 small molecules, the gradients at In, Ga and Zn were on average 10 to 12% too small with the usual potentials, and 2 to 4% with semicore ones, which free the next s and p shells. With either they were about 4% too small at O, and 3% too large at H. In four cells of amorphous InGaZnO₄, semicore potentials raised In's by 10%, Ga's by 9% and Zn's by 4%. No value here is corrected for that. In five defects' cells with the usual potentials, a cutoff of 600 eV or four k-points moved an element's in r²SCAN by under 1% on average. No larger cell was tried, and no second code has repeated a film.", "lab_check": "Against seven measured couplings of Zn, Ga and O in crystalline oxides and hydroxides, r²SCAN's median miss was 20%, which misses our bar of 15%, LAK's 20% and HSE06's 18%. r²SCAN's were 20 to 26% too small at three Ga, 43% at the one Zn, and up to 17% too large at three O. With semicore potentials, which we tried afterwards, its median miss was 18%. We found none at In or H, or in a film.", "series": "Quadrupole couplings: added H atoms in amorphous Ga–Zn oxide (Ga:Zn = 1:2)", "cell": {"name": "cell 1, site 123", "atoms_with_no_defect": "Ga24 Zn48 O84", "side_Å": 12.56, "film's_density_g/cm³": 5.14}, "charge": "−1", "hydrogen_is": "a hydroxyl", "atoms_within_4_Å_of_the_defect_or_described_below,_by_their_numbers_in_this_cell,_xyz_in_Å": "H 156: 0.00 0.00 0.00; O 93: -0.83 -0.31 -0.40; Ga 3: -1.87 -0.60 1.18; O 147: -0.46 -0.07 2.26; Zn 59: -1.09 1.09 -1.78; O 86: 0.55 2.11 -1.42; Ga 13: 1.23 -1.08 2.12; Ga 15: 0.22 -1.61 -2.22; O 116: 1.86 -0.72 -1.90; Zn 69: 2.93 0.03 -0.34; O 126: 2.56 0.14 1.52; O 132: -0.03 -2.91 -0.92; O 123: -0.52 -0.19 -3.13; O 102: -1.42 2.63 1.16; Zn 41: 1.44 -2.84 0.53; Zn 66: 1.41 0.86 -2.90; Ga 17: -0.90 1.82 2.80; Zn 37: 0.06 3.46 0.09; O 114: -2.40 -2.37 1.08; O 96: -3.46 0.25 0.86; Zn 32: -3.12 1.99 0.22; Ga 12: -1.76 -3.28 -0.38; O 129: -2.78 1.95 -1.73; O 81: 0.92 2.38 2.85; Zn 61: 2.41 2.92 -1.22", "about_this_form": ["Its H is bonded as at charge +1, and metals nearby trap the two further electrons. Except in Ga-rich films with no In, such forms nearly always lie over their site's form at +1 in HSE06, even with the Fermi level at the conduction edge."], "nuclei": [{"nucleus": "²H of atom 156", "is": "a hydroxyl's H", "neighbours_(and_how_many_O_each_metal_has)": "nearest O at 0.969 and 2.31 Å; its O has Ga at 1.92 Å (4 O), Zn at 1.98 Å (4 O)", "C_Q_MHz": {"r²SCAN": 0.288, "LAK": 0.288, "HSE06": 0.29}, "η": {"r²SCAN": 0.06, "LAK": 0.06, "HSE06": 0.05}}, {"nucleus": "¹⁷O of atom 93", "is": "a hydroxyl's O", "neighbours_(and_how_many_O_each_metal_has)": "Ga at 1.92 Å (4 O), Zn at 1.98 Å (4 O); H at 0.969 Å", "from_the_defect_Å": 0.97, "in_the_perfect_film": "Ga at 1.86 Å (4 O), Zn at 1.95 Å (4 O), Ga at 2.12 Å (5 O), Zn at 2.15 Å (4 O)", "moved_from_there_Å": 1.06, "in_the_perfect_film_in_r²SCAN": {"C_Q_MHz": -2.05, "η": 0.9}, "C_Q_MHz": {"r²SCAN": -6.44, "LAK": -6.81, "HSE06": -6.41}, "η": {"r²SCAN": 0.61, "LAK": 0.54, "HSE06": 0.64}}, {"nucleus": "⁶⁷Zn of atom 41", "is": "a metal with a share of the trapped electrons", "neighbours": "O at 2.00, 2.02 and 2.07 Å; nearest metal Ga at 2.38 Å", "from_the_defect_Å": 3.23, "in_the_perfect_film": "O at 1.96, 1.98, 2.01 and 2.12 Å; nearest metal Zn at 3.06 Å", "moved_from_there_Å": 0.37, "s_electrons_gained_in_r²SCAN": 0.14, "in_the_perfect_film_in_r²SCAN": {"C_Q_MHz": 5.0, "η": 0.39}, "C_Q_MHz": {"r²SCAN": -24.8, "LAK": -25.6, "HSE06": -26.7}, "η": {"r²SCAN": 0.68, "LAK": 0.67, "HSE06": 0.64}}, {"nucleus": "⁷¹Ga of atom 13", "is": "a metal with a share of the trapped electrons", "neighbours": "O at 1.89, 1.89 and 1.98 Å; nearest metal Zn at 2.38 Å", "from_the_defect_Å": 2.68, "in_the_perfect_film": "O at 1.83, 1.83, 1.87 and 1.89 Å; nearest metal Ga at 2.94 Å", "moved_from_there_Å": 0.89, "s_electrons_gained_in_r²SCAN": 0.11, "in_the_perfect_film_in_r²SCAN": {"C_Q_MHz": 16.3, "η": 0.83}, "C_Q_MHz": {"r²SCAN": -20.3, "LAK": -21.5, "HSE06": -21.8}, "η": {"r²SCAN": 0.77, "LAK": 0.72, "HSE06": 0.74}}], "other_atoms_within_4_Å": {"columns": "the atom (and its neighbours), its distance from the defect in Å, C_Q in MHz in the perfect film in r²SCAN, the same here in r²SCAN, LAK and HSE06, and η here in r²SCAN", "rows": ["Ga 3 (4 O) 2.29 6.2 21.0 21.3 22.1 0.86", "O 147 (Ga3) 2.31 5.33 5.37 5.06 5.53 0.30", "Zn 59 (4 O) 2.35 24.8 -17.0 -17.3 -17.9 0.81", "O 86 (Zn4) 2.60 5.02 5.25 4.90 5.44 0.06", "Ga 15 (4 O, was 5 O) 2.75 -23.6 -22.6 -22.8 -23.6 0.39", "O 116 (GaZn3) 2.76 1.74 1.94 1.70 2.07 0.53", "Zn 69 (4 O) 2.95 -12.3 -18.5 -18.7 -19.4 0.62", "O 126 (GaZn2, was GaZn3) 2.98 3.31 4.97 4.70 5.16 0.32", "O 132 (Ga2Zn2) 3.05 4.31 3.71 3.54 3.86 0.92", "O 123 (GaZn3) 3.18 2.95 2.94 -2.80 3.06 0.92", "O 102 (GaZn3) 3.21 3.29 2.92 2.76 3.01 0.46", "Zn 66 (4 O) 3.34 -35.0 -34.9 -35.2 -36.5 0.54", "Ga 17 (5 O) 3.46 -10.7 -9.7 -9.8 -10.1 0.66", "Zn 37 (5 O, was 4 O) 3.47 -14.4 -17.0 -17.5 -17.6 0.70", "O 114 (Ga2Zn) 3.54 4.85 5.46 5.09 5.64 0.36", "O 96 (GaZn2) 3.57 4.77 4.42 4.08 4.58 0.83", "Zn 32 (4 O) 3.71 17.6 -16.4 -16.4 -17.0 0.69", "Ga 12 (4 O) 3.74 11.4 15.6 15.6 16.2 0.23", "O 129 (Zn4) 3.81 3.07 -2.71 -2.59 -2.78 0.89", "O 81 (Ga2Zn, was Ga3) 3.82 4.77 6.24 5.91 6.39 0.60", "Zn 61 (4 O) 3.98 14.0 16.1 16.2 16.3 0.53"]}, "run_times": ["r²SCAN ground state, with core levels and field gradients, in VASP, 2 runs (156 to 157 atoms): 458 to 617 s each on 16 vCPUs (AMD EPYC).", "LAK ground state, with core levels and field gradients, in VASP (157 atoms): 643 s on 16 vCPUs (Intel Xeon).", "HSE06 ground state, with core levels and field gradients, in VASP (157 atoms): 2,928 s on 16 vCPUs (AMD EPYC)."]}